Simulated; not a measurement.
{"formula": "Au4InAl", "space_group": "C2/m", "property": "optical response and colour of a metal", "method": {"name": "r²SCAN", "program": "dft", "known_error": "In our tests on 21 metals, its reflectance near 633 nm missed the measured one by 4 percentage points in the median, but by 19 to 28 in copper, TiN and AuAl₂, and in an earlier test by 38 in VN."}, "notes": ["The spectrum is that of independent particles, without local fields or spin–orbit coupling. The free electrons' damping isn't calculated, but taken as 0.1 eV. The transitions between bands are smeared by 0.1 eV, and their lifetimes, which would smooth peaks and dips, are left out.", "A reflectance is a flat surface's at normal incidence, and the colour is that of its mirror reflection in daylight. They and ε are means over polarisations. The film is free-standing and has that mean ε, and the sunlight is AM1.5G. The sphere is far smaller than the wavelength, and a value for a range is a mean over photon energy.", "r²SCAN puts the filled d bands of Au too high, so any transitions from them begin too low, in a true metal by some tenths of an eV.", "The lowest plasmon is taken as the first energy at which ε₁ rises through zero with an ε₂ under 2, or under 5 if that zero is sharp."], "values": {"unscreened_plasma_energy_of_free_electrons_eV": 7.52, "least_unscreened_plasma_energy_over_polarisations_eV": 7.14, "polarisation_of_plasmon_and_onset": "none, as they are those of the mean ε", "lowest_plasmon_eV": null, "interband_onset_eV": null, "reflectance_percent": {"450 nm": 62, "550 nm": 65, "633 nm": 72, "650 nm": 74}, "permittivity_at_633_nm": {"ε1": -15, "ε2": 13}, "interband_ε2": {"0.5 eV": 51, "0.75 eV": 47, "1 eV": 42, "1.25 eV": 30, "1.5 eV": 21, "2 eV": 12, "3 eV": 11, "5 eV": 4.5}, "plasmonic_quality_−ε1/ε2_at_633_nm": 1.2, "colour_CIELAB": {"L*": 85, "a*": 3, "b*": 4, "C*": 5}, "sunlight_absorbed_by_an_opaque_piece_percent": 25, "daylight_through_a_10_nm_film_percent": 30, "width_of_hyperbolic_range_eV": 0.0, "absorption_of_a_small_sphere_in_water_um2_per_um3": {"400 to 700 nm": 17, "700 to 1350 nm": 2.6}, "mean_interband_ε2_from_800_to_2500_nm": 38}, "structure": {"cell": {"a": 5.063, "b": 5.014, "c": 8.474, "beta": 91.65}, "sites": [["Au", "4i", 0.0264, 0, 0.3427], ["Au", "4i", 0.4862, 0, 0.8248], ["In", "2a", 0, 0, 0], ["Al", "2d", 0, 0.5, 0.5]], "relaxed_in": "r²SCAN", "starting_structure": "a calculated one from the Alexandria database"}, "ground_state": {"method": "r²SCAN", "program": "dft", "energy_above_hull_meV_per_atom": 48, "magnetic_order": "none"}, "notes_on_the_results": {"notes": ["The free electrons' plasma energy is 7.52 eV (7.7 at 15° from a, 7.7 along b and 7.1 at 16° from c). The mean ε₁ first rises through zero at 10.37 eV, but with an ε₂ of 2.1 that is too damped to count as a plasmon. With such a loss a zero counts only if its width is under a fifth of its energy, and this one's width is 7.97 eV. The mean ε has no plasmon up to 21 eV.", "The mean ε₂ of the transitions between bands is already over 1 at 0.3 eV, the lowest energy that is looked at, so no onset is given.", "At 633 nm, by axis, ε is −20 + 14i at 12° from a, −19 + 12i along b and −5.9 + 11i at 11° from c. Depending on the polarisation, the reflectance runs from 58 to 80%, a contrast of 22 points.", "The absorption of a small sphere of it in water has no strong, clear peak between 0.5 and 5 eV, but rises to 111 μm² per μm³ by 5 eV. The sphere's plasmon needs ε₁ near −3.5 and a small ε₂.", "From 6.54 eV to 6.72 eV, ε₁ is negative for one polarisation and positive for another. But to count as hyperbolic it has to be larger in size than ε₂ in both, and no such range is 0.05 eV wide. Within that stretch it comes nearest at 6.64 eV, where ε is −0.45 + 3.8i along b and 0.04 + 4.8i at 6° from c."]}, "run_times": {"this_property": ["r²SCAN single point with independent-particle optics (6 atoms, 588 k-points, 147-point k-mesh for the optics, 80 bands, k·p interpolation between the k-points): 60 s on 4 vCPUs (AMD EPYC)."]}}